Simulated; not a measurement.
{"material": "amorphous SiO₂/largely crystalline HfO₂ with an oxide layer of 50% Gd and 50% Ge", "family": "dipole layers between amorphous silica and largely crystalline hafnia", "design": {"dopant": "Ge", "codopant": "Gd", "share": 50}, "added_cations_1e14_per_cm2": {"Gd": 3.63, "Ge": 3.63}, "method": "Learned potentials made this structure. NEP89 quenched the two films, and PET-MAD relaxed them, and then, with every mass set to 25 u, melted the middle of the stack at 5000 K, held it at 3200 K for 4.5 ps, cooled it to 1400 K in 9 ps and then to 100 K, and relaxed it. r²SCAN in VASP at 420 eV (PAW, Γ point, dipole correction) then relaxed it for up to 12 steps, towards 0.12 eV/Å. Atoms tagged 0 stayed where the potentials put them, and those tagged 2 moved as one body. A threshold shift is the vacuum step of a blank, which is the same stack with a layer of HfO₂, less this stack's. The learned potential is poor for open 4f shells, so it melted Y in place of Gd, and only the DFT relaxation tells the two apart. There Gd is trivalent, with its 4f electrons held in the core, so their levels are left out of the gap. Our DFT code has no PAW file of Eu, Gd or Yb with 4f in the core, so VASP calculated these cells. The undoped ones are our DFT code's.", "check_against_measurements": "This method missed its check: for six elements, differences between mean shifts were 0.32 V off, where 0.25 was allowed and predicting no change gives 0.44. That supports a large change's direction, and not its size. The other quantities are unchecked. Measured with Gd alone, in other stacks: about −0.35 V from a cap of unknown dose, though +0.11 V without the gate's silicon overlayer (Caraveo-Frescas et al., Applied Physics Letters, 2012). No measured shift was compared for Ge.", "limits": "There is no silicon channel, gate metal or fixed charge, and the layer was put at the interface by hand. The potentials have no explicit long-range electrostatics. PET-MAD's energies favour large dipoles more than r²SCAN's do, so it probably exaggerates differences between layers. The slab's free faces can set its gap. The melt's height is fixed by an assumed volume for each oxide, which the added thickness mostly repeats.", "note": "This is one small glass. Its step scatters from glass to glass by 0.6 to 1.2 V, depending on the layer, so only the mean of many is a prediction. A state's shares are of its weight inside VASP's PAW spheres, and another division would give other shares.", "zero_of_the_shifts": "The blank only adds HfO₂ to HfO₂, which should shift nothing, yet its vacuum step lies 0.26 ± 0.05 V from that of the stack with no layer, for an unknown cause. So the zero of these shifts is unsure by about that much, and those from the blank were mostly more negative than the measured ones.", "threshold_shift_of_all_cells_V": {"mean": -0.28, "standard_error": 0.069, "cells": 125, "mean_from_the_stack_with_no_layer": -0.024}, "r2SCAN": {"vacuum_step_hafnia_less_silica_eV": -0.399, "slab_gap_eV": 3.58, "highest_filled_state_shares": {"O": 0.94, "Si": 0.0, "Hf": 0.06, "Ge": 0.0, "Gd": 0.0}, "lowest_empty_state_shares": {"O": 0.32, "Si": 0.01, "Hf": 0.28, "Ge": 0.12, "Gd": 0.27}, "threshold_shift_V": -0.989, "largest_force_left_eV_per_angstrom": 0.195, "dopants": {"Gd": {"effective_coordination_number": 4.74, "oxygen_bond_angstrom": 2.284, "share_of_its_oxygens_on_Si": 0.29, "share_of_its_oxygens_on_Hf": 0.5}, "Ge": {"effective_coordination_number": 4.06, "oxygen_bond_angstrom": 1.771, "share_of_its_oxygens_on_Si": 0.06, "share_of_its_oxygens_on_Hf": 0.81}}, "Si_O_Si_bridges": 43, "oxygens_on_one_Si": 10, "O_O_bonds": 0}, "structure_from_the_learned_potentials": {"cell_angstrom": [10.5, 10.5, 29.0], "elements": "O O O Si O O Si Si O O O O O O Si O O Si Si O O O Si O O Si Si Si Si O O O Si Si O O O O O O O O O Si O Si O O O O O O Si Si Si O Si O Si O Si O O Si O Si Si O O O O O O O Hf O O O Hf O O O Hf O O O O Hf Hf Hf O Hf Hf Hf O Hf Hf O Hf O Hf Hf O O O Hf Hf O O O O O Hf O O O Hf O O O Hf Hf O Hf O Hf Hf O O O O O O O O O Hf O O O O O O O O O Ge O O O O Gd Gd Ge Gd Gd O O O O Ge O O O Ge O", "tags": "0010101110110011100001100000111101010111100011001100110001111111000011002121222112111212221121211121112122122111121222122221211111122211222212121111111111111111111111", "positions_angstrom": [[1.993, 1.491, 8.828], [4.124, 2.274, 7.431], [1.072, 10.051, 11.747], [9.264, 4.665, 5.907], [8.432, 9.032, 10.108], [5.684, 2.677, 5.4], [4.56, 10.072, 9.49], [3.693, 4.094, 11.124], [8.167, 1.062, 10.124], [8.797, 4.752, 7.461], [7.175, 8.376, 12.331], [0.797, 5.86, 9.913], [2.145, 7.383, 7.891], [10.11, 0.345, 8.583], [6.322, 5.431, 10.484], [0.819, 6.622, 12.627], [3.479, 3.546, 9.644], [0.971, 0.713, 7.82], [4.201, 2.12, 5.825], [4.209, 0.537, 5.463], [8.827, 8.846, 5.916], [6.284, 0.843, 12.354], [8.668, 10.347, 9.17], [0.707, 1.694, 6.538], [6.186, 9.282, 5.896], [2.077, 8.446, 6.658], [9.853, 7.606, 6.226], [4.667, 9.713, 6.284], [4.779, 1.293, 11.858], [2.892, 8.188, 11.914], [7.222, 4.97, 11.712], [6.601, 4.562, 9.132], [0.854, 7.152, 8.856], [8.978, 2.3, 10.786], [7.365, 2.613, 7.53], [4.77, 5.306, 10.982], [4.688, 10.034, 7.872], [3.064, 9.615, 9.828], [6.593, 3.988, 14.286], [0.867, 8.346, 9.945], [4.338, 2.874, 12.03], [10.065, 7.369, 7.852], [2.804, 2.816, 5.252], [7.881, 3.848, 8.448], [4.706, 1.015, 10.255], [7.712, 1.074, 13.051], [1.689, 9.894, 7.263], [1.978, 3.761, 7.529], [10.064, 4.531, 12.018], [6.779, 6.929, 10.114], [3.549, 8.567, 5.983], [7.71, 10.076, 7.92], [1.997, 9.012, 10.889], [0.087, 0.625, 12.377], [2.926, 2.761, 8.398], [8.186, 3.61, 5.233], [1.425, 3.113, 6.144], [5.73, 9.217, 10.229], [7.134, 7.632, 13.779], [8.267, 6.438, 13.94], [7.046, 8.402, 10.693], [7.702, 8.575, 15.037], [3.8, 0.492, 12.879], [0.845, 5.404, 11.522], [9.304, 6.249, 5.49], [7.235, 2.443, 5.908], [7.643, 9.903, 6.309], [7.726, 0.898, 5.617], [8.885, 3.45, 9.683], [2.269, 4.582, 11.728], [0.268, 4.088, 5.573], [0.856, 7.983, 5.675], [8.42, 4.889, 23.714], [4.685, 8.542, 19.922], [1.876, 3.136, 23.338], [1.074, 2.165, 16.304], [8.418, 1.389, 23.71], [0.404, 10.137, 21.953], [9.791, 8.386, 22.239], [6.321, 1.323, 17.018], [9.378, 8.057, 17.62], [0.402, 3.138, 21.951], [7.004, 10.006, 16.401], [9.029, 0.135, 12.75], [4.593, 5.837, 18.673], [3.127, 10.144, 21.755], [5.1, 9.812, 15.35], [1.876, 10.137, 23.34], [1.877, 6.635, 23.334], [7.127, 6.636, 23.342], [2.846, 6.971, 14.637], [8.736, 3.154, 19.495], [4.542, 8.389, 22.236], [9.209, 10.013, 19.032], [3.171, 8.389, 23.706], [3.067, 10.262, 19.682], [2.998, 7.086, 19.068], [2.076, 8.63, 19.86], [7.123, 3.136, 23.339], [3.178, 8.126, 17.36], [6.398, 5.329, 18.206], [8.952, 6.895, 16.046], [0.728, 1.388, 23.766], [8.518, 3.078, 17.386], [3.171, 4.886, 23.704], [9.79, 1.387, 22.239], [8.392, 4.522, 13.182], [5.979, 8.39, 23.767], [5.652, 3.136, 21.948], [0.109, 8.14, 14.98], [4.515, 1.307, 20.095], [7.267, 9.848, 19.007], [5.054, 2.198, 18.386], [3.129, 6.638, 21.75], [9.014, 0.022, 16.986], [5.655, 6.638, 21.952], [4.538, 1.386, 22.239], [0.73, 4.89, 23.764], [5.851, 8.624, 17.35], [8.378, 10.137, 21.755], [7.126, 10.137, 23.338], [9.788, 4.887, 22.239], [8.421, 8.387, 23.712], [10.223, 3.894, 16.51], [0.73, 8.384, 23.765], [9.927, 6.642, 19.164], [7.197, 2.847, 15.83], [9.038, 3.477, 14.938], [1.422, 0.631, 18.79], [9.386, 1.319, 19.934], [7.485, 1.089, 14.672], [8.377, 6.637, 21.756], [0.405, 6.636, 21.945], [5.978, 4.887, 23.763], [0.308, 3.307, 18.483], [9.416, 4.907, 20.106], [4.542, 4.887, 22.234], [5.976, 1.386, 23.765], [3.124, 3.132, 21.751], [3.169, 1.388, 23.714], [1.283, 6.206, 18.808], [8.374, 3.14, 21.754], [9.789, 8.45, 20.095], [5.657, 10.138, 21.946], [3.454, 3.682, 14.786], [10.447, 1.821, 11.271], [1.604, 2.214, 18.05], [7.167, 6.934, 19.238], [9.391, 5.503, 17.494], [0.686, 1.05, 13.825], [2.524, 10.165, 15.556], [0.282, 10.236, 15.618], [2.751, 1.795, 14.447], [6.237, 8.399, 19.057], [4.868, 5.166, 15.072], [3.943, 8.672, 13.628], [7.072, 6.077, 16.453], [8.202, 2.506, 12.285], [3.209, 2.87, 18.072], [6.68, 3.495, 19.23], [3.876, 9.539, 16.618], [5.635, 3.827, 16.855], [4.051, 0.245, 17.893], [0.19, 5.605, 15.316], [1.138, 6.809, 14.348], [5.603, 7.151, 13.976]]}, "structure_after_r2SCAN": {"cell_angstrom": [10.5, 10.5, 29.0], "elements": "O O O Si O O Si Si O O O O O O Si O O Si Si O O O Si O O Si Si Si Si O O O Si Si O O O O O O O O O Si O Si O O O O O O Si Si Si O Si O Si O Si O O Si O Si Si O O O O O O O Hf O O O Hf O O O Hf O O O O Hf Hf Hf O Hf Hf Hf O Hf Hf O Hf O Hf Hf O O O Hf Hf O O O O O Hf O O O Hf O O O Hf Hf O Hf O Hf Hf O O O O O O O O O Hf O O O O O O O O O Ge O O O O Gd Gd Ge Gd Gd O O O O Ge O O O Ge O", "tags": "0010101110110011100001100000111101010111100011001100110001111111000011002121222112111212221121211121112122122111121222122221211111122211222212121111111111111111111111", "positions_angstrom": [[1.993, 1.491, 8.828], [4.124, 2.274, 7.431], [1.017, 10.076, 11.694], [9.264, 4.665, 5.907], [8.473, 9.061, 10.068], [5.684, 2.677, 5.4], [4.558, 10.139, 9.476], [3.762, 4.171, 11.052], [8.219, 1.122, 10.114], [8.797, 4.752, 7.461], [7.206, 8.504, 12.234], [0.846, 5.802, 9.793], [2.145, 7.383, 7.891], [10.11, 0.345, 8.583], [6.323, 5.556, 10.373], [0.908, 6.636, 12.405], [3.502, 3.584, 9.601], [0.971, 0.713, 7.82], [4.201, 2.12, 5.825], [4.209, 0.537, 5.463], [8.827, 8.846, 5.916], [6.312, 0.962, 12.327], [8.67, 10.39, 9.162], [0.707, 1.694, 6.538], [6.186, 9.282, 5.896], [2.077, 8.446, 6.658], [9.853, 7.606, 6.226], [4.667, 9.713, 6.284], [4.84, 1.406, 11.754], [2.899, 8.304, 11.993], [7.268, 5.175, 11.586], [6.604, 4.597, 9.088], [0.854, 7.152, 8.856], [9.068, 2.363, 10.764], [7.365, 2.613, 7.53], [4.772, 5.426, 10.871], [4.688, 10.034, 7.872], [3.077, 9.678, 9.864], [6.756, 4.248, 14.151], [0.912, 8.312, 9.967], [4.483, 2.996, 11.942], [10.065, 7.369, 7.852], [2.804, 2.816, 5.252], [7.881, 3.848, 8.448], [4.745, 1.119, 10.154], [7.76, 1.248, 12.948], [1.689, 9.894, 7.263], [1.978, 3.761, 7.529], [10.112, 4.532, 11.863], [6.726, 7.056, 9.954], [3.549, 8.567, 5.983], [7.71, 10.076, 7.92], [2.002, 9.051, 10.91], [0.091, 0.637, 12.415], [2.926, 2.761, 8.398], [8.186, 3.61, 5.233], [1.425, 3.113, 6.144], [5.744, 9.34, 10.237], [7.309, 7.857, 13.718], [8.455, 6.661, 13.741], [7.057, 8.485, 10.618], [8.002, 8.847, 14.877], [3.806, 0.607, 12.699], [0.906, 5.371, 11.387], [9.304, 6.249, 5.49], [7.235, 2.443, 5.908], [7.643, 9.903, 6.309], [7.726, 0.898, 5.617], [8.934, 3.476, 9.631], [2.32, 4.566, 11.673], [0.268, 4.088, 5.573], [0.856, 7.983, 5.675], [8.985, 5.538, 23.415], [5.085, 9.061, 19.733], [2.441, 3.785, 23.039], [1.346, 2.532, 16.124], [8.983, 2.038, 23.411], [0.969, 10.786, 21.654], [10.356, 9.035, 21.94], [6.679, 1.707, 16.881], [10.098, 8.346, 17.071], [0.967, 3.787, 21.652], [7.387, 10.434, 16.131], [8.997, 0.232, 12.652], [5.019, 6.304, 18.738], [3.692, 10.793, 21.456], [5.468, 10.207, 15.143], [2.442, 10.786, 23.041], [2.442, 7.284, 23.035], [7.692, 7.285, 23.043], [3.077, 7.006, 14.491], [9.225, 3.837, 19.251], [5.108, 9.038, 21.938], [9.411, 10.718, 19.124], [3.736, 9.038, 23.407], [3.449, 10.799, 19.452], [3.398, 7.549, 19.069], [2.504, 9.173, 19.697], [7.688, 3.785, 23.04], [3.642, 8.474, 17.275], [6.763, 5.819, 18.032], [9.274, 7.108, 15.76], [1.293, 2.037, 23.467], [8.897, 3.342, 17.184], [3.736, 5.535, 23.406], [10.355, 2.036, 21.94], [8.462, 4.736, 13.027], [6.544, 9.039, 23.468], [6.218, 3.785, 21.65], [0.404, 8.318, 14.562], [4.934, 1.871, 19.84], [7.521, 10.38, 19.093], [5.374, 2.654, 18.115], [3.694, 7.287, 21.452], [9.254, 0.315, 17.011], [6.22, 7.287, 21.653], [5.103, 2.035, 21.94], [1.295, 5.538, 23.465], [6.218, 9.174, 17.209], [8.943, 10.786, 21.456], [7.691, 10.786, 23.04], [10.354, 5.536, 21.94], [8.986, 9.036, 23.413], [10.502, 4.17, 16.276], [1.295, 9.033, 23.466], [10.34, 7.213, 18.814], [7.486, 3.216, 15.71], [9.235, 3.796, 14.73], [1.784, 1.136, 18.632], [9.869, 2.029, 19.764], [7.676, 1.405, 14.566], [8.942, 7.286, 21.457], [0.97, 7.285, 21.646], [6.543, 5.536, 23.464], [0.722, 3.869, 18.237], [9.972, 5.541, 19.875], [5.107, 5.536, 21.936], [6.542, 2.035, 23.466], [3.689, 3.781, 21.452], [3.734, 2.037, 23.415], [1.693, 6.758, 18.609], [8.94, 3.789, 21.456], [10.223, 9.053, 19.744], [6.222, 10.787, 21.647], [3.622, 3.808, 14.606], [10.507, 1.869, 11.314], [1.945, 2.684, 17.831], [7.667, 7.469, 18.893], [9.662, 5.811, 17.322], [0.693, 0.982, 13.878], [2.881, 10.299, 15.419], [0.619, 10.079, 15.808], [2.79, 1.931, 14.298], [6.64, 8.89, 18.909], [4.93, 5.385, 14.942], [4.097, 8.913, 13.617], [7.399, 6.433, 16.237], [8.224, 2.664, 12.192], [3.547, 3.33, 17.796], [7.21, 4.12, 19.02], [4.354, 9.872, 16.505], [5.952, 4.24, 16.748], [4.366, 0.735, 17.64], [0.432, 5.817, 15.095], [1.398, 6.94, 14.055], [5.784, 7.415, 14.023]]}, "run_times": ["melt and quench of 2 cells with the learned potential PET-MAD, 64 runs (166 atoms): 2,104 to 4,694 s each on 4 vCPUs (AMD EPYC, Intel Xeon).", "r²SCAN relaxation in VASP, 128 runs (166 atoms): 551 to 18,823 s each on 16 vCPUs (AMD EPYC, Intel Xeon).", "HSE06 single point in VASP, 4 runs (166 atoms): 1,430 to 2,333 s each on 16 vCPUs (AMD EPYC, Intel Xeon)."]}